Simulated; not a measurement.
{"formula": "C10H12AgN3O6", "space_group": "P-1", "property": "refractive index and optical absorption", "method": {"name": "r²SCAN+rVV10 by independent particles, moved to HSE06's gap, without excitons, local fields, phonons or spin–orbit coupling", "program": "dft", "known_error": "In our tests on three crystals of molecules or rare-gas atoms the refractive index was 6 to 9% too high, partly because their relaxed cells are denser than the measured ones."}, "notes": ["Local fields, which are strong in a molecule or a molecular ion, would lower the index most along its bonds, and can halve the birefringence, though they hardly changed a carbonate's.", "The onsets rest on HSE06's gap, which is too narrow in such crystals, and leave out excitons, which lower a real edge and so take back much of that error, or reverse it. In our two tests, that gap lay 0.3 and 0.4 eV above the measured edge of absorption.", "Coordinates of k are in the reciprocal axes of the conventional cell.", "The remaining notes are on the crystal's structure and ground state.", "r²SCAN+rVV10 puts Cu's and Ag's filled d levels too high, so such a compound's gap is typically 0.6 to 1.1 eV too narrow, and can close."], "structure": {"cell": {"a": 7.751, "b": 8.441, "c": 10.298, "alpha": 80.69, "beta": 70.34, "gamma": 73.93}, "sites": [["Ag", "2i", 0.1939, 0.0381, 0.4413], ["C", "2i", 0.0233, 0.6699, 0.6964], ["C", "2i", 0.0223, 0.1957, 0.0676], ["C", "2i", 0.0921, 0.6467, 0.9097], ["C", "2i", 0.1075, 0.1097, 0.1654], ["C", "2i", 0.1121, 0.5763, 0.7906], ["C", "2i", 0.3389, 0.9492, 0.6926], ["C", "2i", 0.438, 0.8561, 0.7817], ["C", "2i", 0.4415, 0.356, 0.3763], ["C", "2i", 0.457, 0.7437, 0.5405], ["C", "2i", 0.4513, 0.3015, 0.2535], ["O", "2i", 0.0711, 0.3001, 0.615], ["O", "2i", 0.1583, 0.6649, 0.191], ["O", "2i", 0.1985, 0.7466, 0.3659], ["O", "2i", 0.2187, 0.4212, 0.7668], ["O", "2i", 0.4202, 0.924, 0.8955], ["O", "2i", 0.4649, 0.3156, 0.9365], ["N", "2i", 0.082, 0.1761, 0.2824], ["N", "2i", 0.0971, 0.7039, 0.3133], ["N", "2i", 0.347, 0.8936, 0.576], ["H", "2i", 0.0388, 0.6212, 0.6008], ["H", "2i", 0.0453, 0.1392, 0.9741], ["H", "2i", 0.1628, 0.5776, 0.9831], ["H", "2i", 0.1732, 0.373, 0.7062], ["H", "2i", 0.1977, -0.0136, 0.1512], ["H", "2i", 0.2503, 0.0712, 0.7177], ["H", "2i", 0.3557, 0.4768, 0.4077], ["H", "2i", 0.3751, 0.3776, 0.1856], ["H", "2i", 0.3901, 0.3209, 0.8763], ["H", "2i", 0.4117, 0.6696, 0.123], ["H", "2i", 0.4802, 0.8403, 0.9581], ["H", "2i", 0.4608, 0.7046, 0.4443]], "relaxed_in": "r²SCAN+rVV10", "starting_structure": "a measured one from the Crystallography Open Database"}, "values": {"refractive_index_at_long_wavelengths": 1.77, "electronic_permittivity": 3.12, "refractive_index_at_589_nm": 1.81, "refractive_index_at_589_nm_by_polarisation": {"at 42° from a": 1.61, "at 54° from b": 1.86, "at 25° from c": 1.95}, "birefringence_at_long_wavelengths": 0.305, "birefringence_at_589_nm": 0.335, "abbe_number": 23, "onset_of_direct_absorption_at_1_per_μm_eV": 3.76, "onset_above_band_gap_eV": 0.04, "onset_of_direct_absorption_at_10_per_μm_eV": 4.45, "direct_absorption_at_589_nm_per_μm": 0, "efficiency_of_an_ideal_solar_cell_0.5_μm_thick_by_direct_absorption_percent": 0.4}, "ground_state": {"method": "r²SCAN+rVV10", "program": "dft", "energy_above_hull_meV_per_atom": 343, "magnetic_order": "none"}, "notes_on_the_results": {"notes": ["Every transition is moved up by 1.10 eV, which makes the least direct gap 3.76 eV, as in HSE06. The band gap in HSE06 is 3.72 eV, and without phonons nothing is absorbed between the two.", "The transition across r²SCAN+rVV10's least direct gap, at the zone-boundary point k = (0, 0.5, 0.5), is weak: its Kane energy 2|p|²/m is 0.08 eV, as a mean over polarisations. The first transition at that point whose mean Kane energy is 1 eV or more lies 1.71 eV higher.", "Some polarisation reaches 1 per μm at 3.76 eV, and each has done so by 4.40 eV. But they don't all reach it at once until 4.64 eV.", "Up to 11 eV, the mean ε₂, smoothed by 0.1 eV, has peaks of 0.41 at 3.9 eV, 3.7 at 6.3 eV and 3.2 at 6.8 eV.", "The remaining notes are on the crystal's structure and ground state.", "Its volume ends 8% smaller than in the measured structure from which it began. The calculation leaves out thermal and zero-point expansion."]}, "run_times": {"this_property": ["HSE06 single point with band energies (64 atoms, 18 k-points, bands at 6 k-points): 46 s on 32 vCPUs (Intel Xeon).", "r²SCAN+rVV10 single point with independent-particle optics (64 atoms, 36 k-points, 272 bands, k·p interpolation between the k-points): 65 s on 16 vCPUs (Intel Xeon).", "r²SCAN+rVV10 single point with independent-particle optics (64 atoms, 36 k-points, 1 k-point for the optics, 89 empty bands): 43 s on 16 vCPUs (Intel Xeon).", "Together these used 53 vCPU-minutes."]}}